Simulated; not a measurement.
{"formula": "Sr2RhAs", "space_group": "P2_1/m", "property": "plasma frequency and Fermi velocity", "method": {"name": "r²SCAN+rVV10", "program": "The DFT code and BoltzTraP2 26.3.1", "known_error": "In our tests on 28 metals, its plasma frequencies missed the measured ones by 13% in the median and were mostly too high, most of all in the magnets Fe and FeSn, at 1.7 and 2.6 times the measured."}, "notes": ["BoltzTraP2 interpolated the bands from 1898 irreducible k-points. The sums over the Fermi surface are at 300 K, without spin–orbit coupling. The plasma frequency is Drude's, unscreened. All electrons are taken to have one mean free path λ, which isn't calculated. Correlations that make electrons heavier are left out."], "caution": "Some of these results are doubtful; see the notes after them.", "structure": {"cell": {"a": 5.541, "b": 4.618, "c": 8.562, "beta": 100.78}, "sites": [["Sr", "2e", 0.2136, 0.25, 0.4339], ["Sr", "2e", 0.7249, 0.25, 0.9203], ["Rh", "2e", 0.1867, 0.25, 0.7705], ["As", "2e", 0.6786, 0.25, 0.2702]], "relaxed_in": "r²SCAN+rVV10", "starting_structure": "a calculated one from the Alexandria database"}, "values": {"plasma_frequency_eV": 0.86, "rms_fermi_velocity_1e5_m_per_s": 2.72, "resistivity_times_mean_free_path_1e-16_ohm_m2": 195, "lowest_plasma_frequency_eV": 0.39, "highest_plasma_frequency_eV": 1.32, "resistivity_times_mean_free_path_along_best_axis_1e-16_ohm_m2": 91.8, "resistivity_times_mean_free_path_along_worst_axis_1e-16_ohm_m2": 644}, "ground_state": {"method": "r²SCAN+rVV10", "program": "dft", "energy_above_hull_meV_per_atom": 132, "magnetic_order": "none"}, "notes_on_the_results": {"notes": ["The plasma frequency is 1.32 eV along b, 0.57 at 23° from a and 0.39 at 2° from [101], with a root mean square of 0.86. On their own k-mesh, these sums have 0.10 states per eV and atom at the Fermi level.", "The resistivity times λ is 91.8 × 10⁻¹⁶ Ω m² along b, 339 at 24° from [10−1] and 644 along [101], with a harmonic mean of 195.", "In this method it has few carriers, whose number rests on a slight overlap of the bands, so these figures are only rough.", "The remaining notes are on the crystal's structure and ground state.", "The ground state's bands, in r²SCAN+rVV10, touch or overlap only slightly, and that functional can close a real gap."]}, "run_times": {"this_property": ["r²SCAN+rVV10 single point with band energies, 7 runs (8 atoms, 210 k-points): from 13 s (bands at 320 k-points) to 39 s (bands at 1,898 k-points) on 16 vCPUs (Intel Xeon), summing to 2.5 min.", "BoltzTraP2, band interpolation and Boltzmann transport, 4 runs (8 atoms, 4 bands): from 2 s (108 irreducible k-points) to 13 s (1,898 irreducible k-points) on 4 vCPUs (Intel Xeon), summing to 20 s.", "Together these used 41 vCPU-minutes."]}}